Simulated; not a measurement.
{"formula": "Na4MgGe2Se6", "space_group": "C2", "property": "Bader charges", "method": {"name": "r²SCAN, with Bader's analysis of the density", "program": "our DFT code", "known_error": "In our tests on over 100 crystals, our DFT code's and VASP's mean charges of an element differed by 0.01 e in the median, and by about 0.3 e at most, in perchlorates, where our DFT code's match a calculation with all the electrons."}, "notes": ["A Bader charge is not an oxidation state: in a salt it's usually smaller, and in an alloy it also counts how the atoms share the space.", "Our own script averages the atoms' charges, and gives any maximum of the density on a bond between two like atoms of a non-metal or metalloid to those atoms.", "The remaining notes are on the crystal's structure and ground state.", "The gap in r²SCAN is typically 20 to 30% too narrow, by our tests."], "structure": {"cell": {"a": 7.74, "b": 11.987, "c": 7.103, "beta": 106.85}, "sites": [["Na", "2a", 0, 0, 0], ["Na", "2a", 0, 0.3093, 0], ["Na", "2a", 0, 0.6753, 0], ["Na", "2b", 0, 0.8465, 0.5], ["Mg", "2b", 0, 0.485, 0.5], ["Ge", "4c", 0.1627, 0.1617, 0.5562], ["Se", "4c", 0.2255, 0.504, 0.2507], ["Se", "4c", 0.2292, 0.6507, 0.7207], ["Se", "4c", 0.2326, 0.3313, 0.7354]], "relaxed_in": "r²SCAN", "starting_structure": "a calculated one from the Materials Project"}, "values": {"mean_charges_e": {"Na": 0.86, "Mg": 1.68, "Ge": 0.81, "Se": -1.12}, "mean_basin_volumes_Å3": {"Na": 10.0, "Mg": 6.5, "Ge": 16.3, "Se": 39.4}}, "ground_state": {"method": "r²SCAN", "program": "our DFT code", "energy_above_hull_meV_per_atom": 0, "magnetic_order": "none"}, "run_times": {"this_property": ["Our DFT code, r²SCAN single point with Bader charges (13 atoms, 150 k-points): 15 s on 16 vCPUs (AMD EPYC)."]}}